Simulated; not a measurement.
{"formula": "ZrAu4", "space_group": "Pnma", "property": "vacancy", "of": {"defect": "Au vacancy", "site": ["Au", "4c", 0.1769, 0.25, 0.6965], "charge": 0}, "method": {"name": "r²SCAN supercell, relaxed in a fixed cell", "program": "dft", "known_error": "In 25 pure metals the vacancy's energy was 0.3 eV from the measured one on average and up to 1.1 eV off; no alloy or metallic compound was checked, and of magnetic compounds only two oxides, whose O vacancies were 0.3 and 0.9 eV too high."}, "notes": ["It is in a supercell of 80 atoms that repeats every 10.1 Å.", "In the compound the chemical potential of Au is at most its element's, and wherever it is lower, the vacancy costs less by as much.", "An element's sites are numbered in the order in which the structure lists them.", "The values leave out spin–orbit coupling."], "values": {"formation_energy_with_its_atom_put_in_its_element_eV": 0.58, "the_same_with_no_atom_moved_eV": 0.75, "element_as": "fcc Au (space group Fm-3m)", "change_of_net_moment_muB": 0.0}, "structure": {"cell": {"a": 5.073, "b": 4.926, "c": 14.461}, "sites": [["Zr", "4c", 0.1563, 0.25, 0.0982], ["Au", "4c", 0.1564, 0.25, 0.2985], ["Au", "4c", 0.1611, 0.25, 0.4996], ["Au", "4c", 0.1607, 0.25, 0.8991], ["Au", "4c", 0.1769, 0.25, 0.6965]], "relaxed_in": "r²SCAN", "starting_structure": "a calculated one from the Materials Project"}, "ground_state": {"method": "r²SCAN", "program": "dft", "energy_above_hull_meV_per_atom": 0, "magnetic_order": "none"}, "notes_on_the_results": {"notes": ["Of the sites that DFT relaxed, the cheapest is Au4.", "Relaxing moves the nearest atoms: 10 Au by 0.04 to 0.14 Å inwards; 2 Zr by 0.03 Å inwards.", "A learned potential (PET-OMat) gave DFT its first guesses, and found no other low minimum by pushing the atoms around this vacancy. Also relaxed: Au3, 0.45 eV higher (its largest move is Au's 0.22 Å); Au1, 0.75 eV higher (its largest move is Au's 0.09 Å); Au2, 0.76 eV higher (its largest move is Au's 0.13 Å). That comparison is only on the relaxation's coarser k-points."]}, "run_times": {"this_property": ["The learned potential PET-OMat, relaxations of a supercell with a vacancy (79 atoms, 4 defect positions): 41 s on 16 vCPUs (AMD EPYC).", "r²SCAN relaxation in a fixed cell, 5 runs (18 k-points): from 1.9 min (79 atoms, 4 steps) to 3.2 min (80 atoms, 4 steps) on 16 vCPUs (Intel Xeon), summing to 12 min.", "r²SCAN single point, 14 runs: from 40 s (20 atoms, 384 k-points) to 4.9 min (79 atoms, 96 k-points) on 16 vCPUs, summing to 37 min.", "r²SCAN single point (20 atoms, 72 k-points): 29 s on 4 vCPUs (Intel Xeon).", "Together these used 13 vCPU-hours.", "Its runs, timed or not, include those on the perfect crystal, but not any shared ones behind its element's energy."]}}